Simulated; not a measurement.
{"formula": "PdAuF5", "space_group": "C2/c", "property": "a calculation that gave no result", "of": {"calculation": "a fit to the energies of spin orders", "settings": {"transition": "Néel"}}, "method": {"name": "a fit to the energies of spin orders, for the crystal as relaxed in r²SCAN", "program": "The DFT code for the ground state"}, "notes": ["The remaining notes are on the crystal's structure and ground state.", "The ground state's band edges weren't searched for again with spin–orbit coupling, so its gap with that may be too wide. The ground state's two gaps alone don't show whether spin–orbit coupling has inverted the bands.", "With spin–orbit coupling a gap in r²SCAN is usually too narrow, unless the bands are inverted, so it needn't be nearer the real one than the gap without.", "r²SCAN can choose the wrong magnetic order, or give one to a crystal that really has none."], "caution": "Some of these results are doubtful; see the notes after them.", "structure": {"cell": {"a": 6.106, "b": 9.678, "c": 7.62, "beta": 102.6}, "sites": [["Pd", "4a", 0, 0, 0], ["Au", "4e", 0, 0.3608, 0.25], ["F", "4e", 0, 0.925, 0.25], ["F", "8f", 0.0597, 0.1972, 0.4288], ["F", "8f", 0.1737, 0.4792, 0.9238]], "relaxed_in": "r²SCAN", "starting_structure": "a calculated one from the Alexandria database"}, "ground_state": {"method": "r²SCAN", "program": "dft", "energy_above_hull_meV_per_atom": 92, "magnetic_order": "antiferromagnetic"}, "notes_on_the_results": {"notes": ["Those differ slightly, which adds to the error of any difference between the runs, and can by itself fail a check.", "The calculation in r²SCAN gave no ordering temperature. The couplings were to be fitted to the energies of collinear orders. 13 runs were made, in cells of up to 28 atoms, of which 11 are left out, for moments that changed their sizes or directions. The k-meshes have 40 to 100 points. That leaves too few to fix the couplings, so there are no values. Spins that turn over or change size with their order don't follow a Heisenberg model.", "The remaining notes are on the crystal's structure and ground state.", "Without a U, the gap in r²SCAN of a compound with moments on an open d shell can be several times too narrow."]}, "run_times": {"this_calculation": ["r²SCAN single point, 5 runs (spin-polarised): from 10 s (14 atoms, 100 k-points) to 59 s (28 atoms, 48 k-points) on 16 vCPUs (Intel Xeon), summing to 2.6 min.", "r²SCAN single point, 14 runs (spin-polarised): from 27 s (14 atoms, 100 k-points) to 8.8 min (28 atoms, 48 k-points) on 16 vCPUs, summing to 34 min.", "Together these used 9.8 vCPU-hours."]}}